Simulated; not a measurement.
{"formula": "LaPd2Ge2", "space_group": "I4/mmm", "property": "Bader charges", "method": {"name": "r²SCAN, with Bader's analysis of the density", "program": "our DFT code", "known_error": "In our tests on over 100 crystals, our DFT code's and VASP's mean charges of an element differed by 0.01 e in the median, and by about 0.3 e at most, in perchlorates, where our DFT code's match a calculation with all the electrons."}, "notes": ["A Bader charge is not an oxidation state: in a salt it's usually smaller, and in an alloy it also counts how the atoms share the space.", "Our own script averages the atoms' charges, and gives any maximum of the density on a bond between two like atoms of a non-metal or metalloid to those atoms.", "Electrons between the atoms, as in an electride, count as an atom's unless the density has a maximum there."], "caution": "The crystal's structure or ground state is in some doubt; see the notes after the results.", "values": {"mean_charges_e": {"La": 1.62, "Pd": -0.59, "Ge": -0.21}, "mean_basin_volumes_Å3": {"La": 21.6, "Pd": 19.5, "Ge": 18.4}}, "structure": {"cell": {"a": 4.386, "c": 10.114}, "sites": [["La", "2a", 0, 0, 0], ["Pd", "4d", 0, 0.5, 0.25], ["Ge", "4e", 0, 0, 0.3758]], "relaxed_in": "r²SCAN", "starting_structure": "a calculated one from the Materials Project"}, "ground_state": {"method": "r²SCAN", "program": "our DFT code", "energy_above_hull_meV_per_atom": 0, "magnetic_order": "none"}, "notes_on_the_results": {"notes": ["The remaining notes are on the crystal's structure and ground state.", "Learned potentials relaxed some other structures of this formula and put them higher, and DFT didn't calculate them, so one may still be lower."]}, "run_times": {"this_property": ["Our DFT code, r²SCAN single point with Bader charges (5 atoms, 864 k-points): 10 s on 4 vCPUs (AMD EPYC)."]}}